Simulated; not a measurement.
{"formula": "Zn6Ga2Al", "space_group": "C2/m", "property": "orbital make-up of the electronic states", "method": {"name": "r²SCAN, with Löwdin's projections of the states", "program": "our DFT code", "known_error": "In our tests on 61 crystals, our DFT code and VASP agreed within 0.05 eV on a centre and 1 point on a share nine times in ten, but another choice of orbitals often changes a share by 10 to 60% of itself, and typically moves a centre by 0.1 eV, or by 0.3 for an early metal's d and 0.7 for a metal's p."}, "notes": ["Our DFT code projects the states on free atoms' orbitals, made orthogonal by Löwdin's method, and our own script averages over energy, so counts and shares are approximate.", "A shell's centre is the mean energy of the middle 80% of its filled states, over all its element's atoms, and its marks are the means around their 10% and 90% points. Its count includes its share of the bonds, so a formally empty shell has one too.", "In our tests against measurement (in arXiv:1505.05245 and arXiv:2007.11150), r²SCAN put the d states of Zn and Cd 1.6 to 3.2 eV too high.", "Energies are from the Fermi level, and states are counted down to −17 eV. A shell may have gaps between its marks, so its centre is a mean and needn't be a level. Weight in a distant band can pull a mark far out, and the centre too.", "Densities of states are of both spins, and are converged to about 5%, except beside narrow peaks and in dips. Those at the Fermi level are averaged over about 0.1 eV, so beside a steep edge they take in its tail."], "caution": "Some of these results are doubtful; see the notes after them.", "values": {"filled_shells": {"Zn 3d": {"electrons_per_atom": 10.0, "centre_eV": -7.91, "lower_mark_eV": -8.6, "upper_mark_eV": -7.4}, "Ga 4s": {"electrons_per_atom": 1.3, "centre_eV": -5.69, "lower_mark_eV": -9.9, "upper_mark_eV": -1.1}, "Ga 4p": {"electrons_per_atom": 2.3, "centre_eV": -4.02, "lower_mark_eV": -8.7, "upper_mark_eV": -0.8}, "Al 3p": {"electrons_per_atom": 2.6, "centre_eV": -4.28, "lower_mark_eV": -8.8, "upper_mark_eV": -0.9}}, "states_at_the_fermi_level_per_eV_per_atom": 0.25, "mean_states_per_eV_per_atom_in_ranges_from_the_fermi_level": {"−1.5 to 0 eV": 0.28, "−0.3 to 0 eV": 0.26, "0 to 0.3 eV": 0.26, "0 to 1.5 eV": 0.3}, "shares_at_the_fermi_level_percent": {"Ga 4p": 23, "Ga 4s": 10, "Al 3p": 10, "Zn 3d": 2, "the rest": 56}, "states_at_the_fermi_level_per_eV_per_atom_of_its_element": {"Zn 3d": 0.006, "Ga 4s": 0.11, "Ga 4p": 0.27, "Al 3p": 0.22}}, "structure": {"cell": {"a": 8.063, "b": 5.01, "c": 7.295, "beta": 89.39}, "sites": [["Zn", "4i", 0.2551, 0, 0.5058], ["Zn", "8j", 0.0106, 0.2496, 0.6847], ["Ga", "4i", 0.3322, 0, 0.9471], ["Al", "2a", 0, 0, 0]], "relaxed_in": "r²SCAN", "starting_structure": "a calculated one from the Alexandria database"}, "ground_state": {"method": "r²SCAN", "program": "our DFT code", "energy_above_hull_meV_per_atom": 73, "magnetic_order": "none"}, "notes_on_the_results": {"notes": ["Within 1.5 eV of the Fermi level the density of states, per eV and atom and averaged over about 0.1 eV, is highest (0.36) at +1.25 eV. Within 1.5 eV of the Fermi level it is lowest (0.25) at the Fermi level.", "The rest of the states lies in shells that aren't named, such as most elements' outer s, or in no orbital, as between the atoms. At the Fermi level it is so large that the named shells are a poor description. Most metals' empty p shells aren't projected on, so their neighbours' counts and shares take in part of that weight.", "The remaining notes are on the crystal's structure and ground state.", "The crystal's relaxation moved far from the starting structure.", "Another structure of this formula, one from Alexandria in space group P-1, lies 12 meV per atom below the crystal."]}, "run_times": {"this_property": ["Our DFT code, r²SCAN single point with density of states (9 atoms, 320 k-points, 2,304-point k-mesh for the density of states): 35 s on 16 vCPUs (Intel Xeon)."]}}